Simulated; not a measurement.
{"formula": "Co7P4", "space_group": "P-6m2", "property": "Bader charges", "method": {"name": "r²SCAN, with Bader's analysis of the density", "program": "our DFT code", "known_error": "In our tests on over 100 crystals, our DFT code's and VASP's mean charges of an element differed by 0.01 e in the median, and by about 0.3 e at most, in perchlorates, where our DFT code's match a calculation with all the electrons."}, "notes": ["Sites are numbered by element in the order of the structure's list, and are given only where an element's atoms differ by 0.05 e or more.", "A Bader charge is not an oxidation state: in a salt it's usually smaller, and in an alloy it also counts how the atoms share the space.", "Our own script averages the atoms' charges, and gives any maximum of the density on a bond between two like atoms of a non-metal or metalloid to those atoms.", "Electrons between the atoms, as in an electride, count as an atom's unless the density has a maximum there.", "The remaining notes are on the crystal's structure and ground state.", "r²SCAN puts the magnetic metals Cr, Fe and Co too low in energy beside many of their compounds, so one that has been made can seem unstable, most of all where that element is among its competing phases.", "r²SCAN can give a metal moments that are too large, or that the real one lacks, and can choose the wrong order."], "caution": "The crystal's structure or ground state is in some doubt; see the notes after the results.", "values": {"mean_charges_e": {"Co": 0.25, "P": -0.44}, "charges_of_unlike_sites_e": {"Co1": 0.63, "Co2": 0.27, "Co3": 0.11, "P1": -0.53, "P2": -0.41}, "mean_basin_volumes_Å3": {"Co": 9.8, "P": 12.7}}, "structure": {"cell": {"a": 6.505, "c": 3.256}, "sites": [["Co", "1a", 0, 0, 0], ["Co", "3j", 0.5362, 0.4638, 0], ["Co", "3k", 0.1973, 0.8027, 0.5], ["P", "1c", "1/3", "2/3", 0], ["P", "3k", 0.8195, 0.1805, 0.5]], "relaxed_in": "r²SCAN", "starting_structure": "a calculated one from the Alexandria database"}, "ground_state": {"method": "r²SCAN", "program": "our DFT code", "energy_above_hull_meV_per_atom": 69, "magnetic_order": "antiferromagnetic"}, "notes_on_the_results": {"notes": ["The remaining notes are on the crystal's structure and ground state.", "In its magnetic order, a distortion strains the crystal by up to 0.7% and shifts atoms by up to 0.04 Å, which is averaged out in the structure that is given."]}, "run_times": {"this_property": ["Our DFT code, r²SCAN single point with Bader charges (22 atoms, 432 k-points, spin-polarised): 76 s on 16 vCPUs (AMD EPYC)."]}}